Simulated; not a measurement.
{"formula": "KLiZrCl6", "space_group": "P-31c", "property": "orbital make-up of the electronic states", "method": {"name": "r²SCAN+rVV10, with Löwdin's projections of the states", "program": "our DFT code", "known_error": "In our tests on 61 crystals, our DFT code and VASP agreed within 0.05 eV on a centre and 1 point on a share nine times in ten, but another choice of orbitals often changes a share by 10 to 60% of itself, and typically moves a centre by 0.1 eV, or by 0.3 for an early metal's d and 0.7 for a metal's p."}, "notes": ["Our DFT code projects the states on free atoms' orbitals, made orthogonal by Löwdin's method, and our own script averages over energy, so counts and shares are approximate.", "A shell's centre is the mean energy of the middle 80% of its filled states, over all its element's atoms, and its marks are the means around their 10% and 90% points. Its count includes its share of the bonds, so a formally empty shell has one too.", "Energies are from the valence-band top, and states are counted down to −17 eV. A shell may have gaps between its marks, so its centre is a mean and needn't be a level. Weight in a distant band can pull a mark far out, and the centre too.", "The shares of the highest filled and the lowest empty state are means over any states that are degenerate with them. Those within 0.3 eV can differ, since a flatter band nearby can outweigh that state.", "The rest of the states lies in shells that aren't named, such as most elements' outer s, or in no orbital, as between the atoms. Most metals' empty p shells aren't projected on, so their neighbours' counts and shares take in part of that weight.", "The remaining notes are on the crystal's structure and ground state.", "The gap of a halide in r²SCAN+rVV10 is typically 25 to 35% too narrow, by our tests."], "values": {"filled_shells": {"K 3p": {"electrons_per_atom": 6.0, "centre_eV": -10.84, "lower_mark_eV": -10.9, "upper_mark_eV": -10.8}, "Zr 4d": {"electrons_per_atom": 2.3, "centre_eV": null, "lower_mark_eV": null, "upper_mark_eV": -1.3}, "Cl 3p": {"electrons_per_atom": 5.5, "centre_eV": -1.12, "lower_mark_eV": -2.4, "upper_mark_eV": -0.1}}, "shares_within_0.3_eV_of_the_valence_band_top_percent": {"Cl 3p": 99, "the rest": 1}, "shares_within_0.3_eV_of_the_conduction_band_bottom_percent": {"Zr 4d": 78, "Cl 3p": 17, "the rest": 5}, "shares_of_the_highest_filled_state_percent": {"Cl 3p": 99}, "shares_of_the_lowest_empty_state_percent": {"Zr 4d": 79, "Cl 3p": 13, "the rest": 8}}, "structure": {"cell": {"a": 6.526, "c": 13.316}, "sites": [["K", "2b", 0, 0, 0], ["Li", "2c", "1/3", "2/3", 0.25], ["Zr", "2d", "2/3", "1/3", 0.25], ["Cl", "12i", 0.0082, 0.3756, 0.6425]], "relaxed_in": "r²SCAN+rVV10", "starting_structure": "a calculated one from the Alexandria database"}, "ground_state": {"method": "r²SCAN+rVV10", "program": "our DFT code", "energy_above_hull_meV_per_atom": 15, "magnetic_order": "none"}, "notes_on_the_results": {"notes": ["Part of Zr 4d lies far down, among the s bands, which pull its lower mark down to −11.5 eV, and can pull its centre too, which comes out at −2.86 eV, so neither is given as a value.", "The highest energy at which K 3p holds most of the states is −10.76 eV, and the next band begins 8.05 eV above that."]}, "run_times": {"this_property": ["Our DFT code, r²SCAN+rVV10 single point with density of states (18 atoms, 75 k-points, 500-point k-mesh for the density of states): 57 s on 16 vCPUs (Intel Xeon)."]}}